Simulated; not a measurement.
{"title": "SiCl₂ leaving (*Ge)₂SiCl₂, on Si(100)-(2×1), with one Cl on each dimer atom (after 1 Cl₂)", "sort": "desorption of a product", "process": "chemical etching, by neutral molecules or atoms in a vacuum, with no ions, light or solvent", "equation": "(*Ge)₂SiCl₂ → the surface without it + SiCl₂(g)", "notation": "A star marks an atom that is bound to the rest of the solid, a dot a dangling bond, and (g) one molecule or atom in the gas.", "surface": "Si(100)-(2×1), with one Cl on each dimer atom. Ge took the place of two of the Si atoms that bind the reacting atom to the solid. The surface had already been through (*Ge)₂(*SiCl)SiCl + Cl₂(g) → (*Ge)₂SiCl₂ + *SiCl₂. Each earlier step gave the lowest such product that a search found, whatever its barrier.", "series": [{"series": "A surface atom desorbs with its end groups (the surface: Si(100)-(2×1), with one Cl on each dimer atom; the site: 1; the atom's end groups: Cl₂; the atom's bonds to the solid: 2; the earlier steps: 1 × Cl₂; what leaves with it: Cl₂)", "what_changes": "the atom's replaced neighbours", "here": "2 Ge"}, {"series": "A surface atom desorbs with its end groups (the surface: Si(100)-(2×1), with one X on each dimer atom; the site: 1; the atom's end groups: X₂; the atom's bonds to the solid: 2; the earlier steps: 1 × X₂; the atom's replaced neighbours: 2 Ge; what leaves with it: X₂)", "what_changes": "the halogen X", "here": "Cl"}], "method": {"slab": "The slab was cut from the bulk crystal, with 7 atomic layers and an H-capped back. The lowest 2 layers and their H are held. For this record DFT relaxed all but the 32 held atoms of the slab's 82 (Ge₂Si₅₄H₁₆Cl₁₀), in a periodic cell of 10.87 by 10.87 Å at 90° (1.18 nm²) that is 27.5 Å high.", "dft": "Plane-wave PAW DFT in our DFT code, with a cutoff of 510 eV (around which the plane waves fade out), a 2×2 mesh of k-points shifted from Γ by 0.5 and 0.5 of a step, Gaussian smearing of 0.01 eV and a dipole correction. Each gas is one molecule in a box, at the same cutoff. Structures were converged on r²SCAN+rVV10's own forces, to 0.03 eV/Å unless a doubt says otherwise, by our optimiser, in which a learned potential only chooses the next point. Each energy is then a single point with a search for lower electronic states, magnetic ones included. The values in HSE06-D3(BJ), rev-vdW-DF2 and RPBE are such single points on r²SCAN+rVV10's structures, and not those methods' own minima or saddles. RPBE has no dispersion term, so can put a state that dispersion binds, as it does a large adsorbed molecule, far too high. VASP 6.6.1 repeated r²SCAN+rVV10's single points, with its own PAW datasets and a cutoff of 600 eV.", "search": "Paths were searched with the potential PET-MAD (PET-MAD-S 1.6, learned from r²SCAN without spin), with D3(BJ) added. From 2 choices of reacting atoms it relaxed 111 poses with the bonds half made, tried to climb from 12 of them to saddles, and drove the bonds from 10 other starts, and found 13 paths, repeats included. The choices were of these sorts: directly; with its two neighbours drawn together. 7 of the lowest paths were then tried in DFT. The record gives the lowest, preferring those without side reactions. Each saddle has a negative curvature in DFT, and was followed down on both sides. A lower path, or another reaction altogether, may exist. Beside those counts, a second search from 25 new starts, with another learned potential, offered DFT two further paths. The lowest product was also sought by a second search, from new starts.", "zero_point_terms": "They are harmonic, from the vibrations of 12 atoms at and around the reacting bonds, with all the others held."}, "known_errors": ["Against seven measured activation energies of eliminations from silanes, halodisilanes and germanes in the gas, r²SCAN+rVV10 with zero-point terms was off by 0.18 eV on average (8%), and missed our mark on the changes between like reactions (0.28 eV off, or about 100% of their mean size). On those molecules ωB97M-V (7%) and CCSD(T) (5%) met our marks. Taking SiF₂, SiCl₂, GeCl₂ or GeBr₂ out of a whole dimer on a perfect (100) terrace needed about twice the energy that their measured desorption temperatures imply (2.1 eV or 93% more, for an assumed prefactor of 10¹⁴ per second), which missed our mark, so a real face probably loses them by another route.", "In a random 44 steps with a whole barrier, a harder search from another seed moved that by a mean 0.04 eV (3%), and lowered no highest saddle by over 0.05 eV, but in two it found only a barrier 0.3 or 0.5 eV (5 or 48%) higher. Of eight with a partial or stray path, it lowered one by 1.05 eV (75% of those barriers' mean). Of 11 with no barrier, it gave a saddle in one. ", "Energies are electronic ones, extrapolated to no smearing, with no zero-point, thermal or entropy terms and no spin–orbit coupling. They hold for this slab and coverage, and the slab's size wasn't varied for this case.", "A surface that earlier steps prepared may not be in its lowest form. "], "doubts": ["Some of these results are doubtful; see the notes after them."], "reacting_bonds": {"mechanism_searched": "The reacting Si atom and its Cl₂ are drawn away from every atom that holds them.", "site_and_mechanism": "directly", "bonds_to_break": ["Si49–Ge41", "Si49–Ge48"]}, "outcome": "One saddle was found on the path. The step's largest rise is from the surface before the step to the products apart.", "values": [{"quantity": "barrier", "definition": "The energy of the saddle less that of the surface before the step.", "eV": {"r²SCAN+rVV10": 1.14, "HSE06-D3(BJ)": 1.17, "rev-vdW-DF2": 0.72, "RPBE": 0.16, "r²SCAN+rVV10 in VASP": 1.14}, "agreement": "The slab's 3 methods with dispersion span 0.45 eV, or 39% of r²SCAN+rVV10's value.", "zero_point_term_to_add_eV": {"r²SCAN+rVV10": -0.06}}, {"quantity": "reverse barrier", "definition": "The energy of the saddle less that of the path's end.", "eV": {"r²SCAN+rVV10": 0.22, "HSE06-D3(BJ)": 0.14, "rev-vdW-DF2": 0.25, "RPBE": 0.67, "r²SCAN+rVV10 in VASP": 0.22}, "agreement": "The slab's 3 methods with dispersion span 0.11 eV, or 50% of r²SCAN+rVV10's value.", "zero_point_term_to_add_eV": {"r²SCAN+rVV10": 0.01}}, {"quantity": "largest rise", "definition": "Each method's own largest rise from one state to a later one, between the reactants and the products, among the states that it calculated. In r²SCAN+rVV10 it's from the surface before the step to the products apart.", "eV": {"r²SCAN+rVV10": 1.23, "HSE06-D3(BJ)": 1.46, "rev-vdW-DF2": 0.75, "RPBE": 0.16, "r²SCAN+rVV10 in VASP": 1.24}, "agreement": "The slab's 3 methods with dispersion span 0.71 eV, or 58% of r²SCAN+rVV10's value.", "zero_point_term_to_add_eV": {"r²SCAN+rVV10": -0.09}}, {"quantity": "reaction energy", "definition": "The energy of the products apart less that of the surface before the step. It's negative where the step releases energy. The surface after is the lowest of 2 relaxed forms.", "eV": {"r²SCAN+rVV10": 1.23, "HSE06-D3(BJ)": 1.46, "rev-vdW-DF2": 0.75, "RPBE": -0.77, "r²SCAN+rVV10 in VASP": 1.24}, "agreement": "The slab's 3 methods with dispersion agree on the sign, and span 0.71 eV, or 58% of r²SCAN+rVV10's value. RPBE, without dispersion, has the opposite sign to r²SCAN+rVV10.", "zero_point_term_to_add_eV": {"r²SCAN+rVV10": -0.09}}, {"quantity": "reaction energy before anything leaves", "definition": "The energy of the path's end less that of the surface before the step.", "eV": {"r²SCAN+rVV10": 0.91, "HSE06-D3(BJ)": 1.03, "rev-vdW-DF2": 0.46, "RPBE": -0.51, "r²SCAN+rVV10 in VASP": 0.92}, "agreement": "The slab's 3 methods with dispersion agree on the sign, and span 0.57 eV, or 63% of r²SCAN+rVV10's value. RPBE, without dispersion, has the opposite sign to r²SCAN+rVV10.", "zero_point_term_to_add_eV": {"r²SCAN+rVV10": -0.08}}, {"quantity": "desorption energy of what leaves", "definition": "The energy of the products apart less that of the path's end. It includes the surface's relaxation afterwards, and no barrier to it was searched for.", "eV": {"r²SCAN+rVV10": 0.32, "HSE06-D3(BJ)": 0.43, "rev-vdW-DF2": 0.29, "RPBE": -0.26, "r²SCAN+rVV10 in VASP": 0.33}, "agreement": "The slab's 3 methods with dispersion agree on the sign, and span 0.14 eV, or 44% of r²SCAN+rVV10's value. RPBE, without dispersion, has the opposite sign to r²SCAN+rVV10.", "zero_point_term_to_add_eV": {"r²SCAN+rVV10": -0.02}}], "rate_constants": {"about": "log₁₀ of rates in s⁻¹ over one saddle at one site, by harmonic transition-state theory. Each takes its method's energies, and r²SCAN+rVV10's quantum vibrations of the atoms that the zero-point terms cover, with those under 50 cm⁻¹ raised to that. The spread is that of the methods with dispersion. It isn't the whole error, since tunnelling, other paths, anharmonic motion and the other atoms' entropy are left out. None is given where a barrier is too low for the theory, or from a molecule that the method binds by under 3kT. They haven't been checked against measurements, and aren't rates of growth or etching.", "tables": [{"of": "From the surface before the step over the saddle.", "rates": [{"celsius": 25, "log10_per_second": {"r²SCAN+rVV10": -4.5, "HSE06-D3(BJ)": -5.1, "rev-vdW-DF2": 2.6, "RPBE": null}, "spread_in_decades": 7.7}, {"celsius": 250, "log10_per_second": {"r²SCAN+rVV10": 3.6, "HSE06-D3(BJ)": 3.3, "rev-vdW-DF2": 7.7, "RPBE": null}, "spread_in_decades": 4.4}, {"celsius": 600, "log10_per_second": {"r²SCAN+rVV10": 8.0, "HSE06-D3(BJ)": 7.7, "rev-vdW-DF2": 10.4, "RPBE": null}, "spread_in_decades": 2.7}]}, {"of": "Backwards from the path's end over the saddle.", "rates": [{"celsius": 25, "log10_per_second": {"r²SCAN+rVV10": 7.5, "HSE06-D3(BJ)": 8.9, "rev-vdW-DF2": 7.0, "RPBE": null}, "spread_in_decades": 1.9}, {"celsius": 250, "log10_per_second": {"r²SCAN+rVV10": 9.2, "HSE06-D3(BJ)": 9.9, "rev-vdW-DF2": 8.9, "RPBE": null}, "spread_in_decades": 1.0}, {"celsius": 600, "log10_per_second": {"r²SCAN+rVV10": 10.0, "HSE06-D3(BJ)": 10.5, "rev-vdW-DF2": 9.9, "RPBE": null}, "spread_in_decades": 0.6}]}]}, "notes": ["A separate search over sites and conformers found no product of this equation alone that lies more than 0.05 eV below this path's."], "states": {"about": "All of these are r²SCAN+rVV10's, unless a key names another method. An atom's number is its place in the cell, and a bonded neighbour is any atom within about 1.3 times the sum of the covalent radii, which at a saddle can be a mere contact. Energies count from the surface before the step, with any arriving gas far away. An imaginary wavenumber is from DFT's curvature along a direction that the optimiser's model gave, so its size is a lower limit. Bader's charges are left out where their basins were doubtful, and on a slab with covalent bonds between like atoms, where their signs can mislead. Löwdin's are on another scale, and are too positive by the electrons that their orbitals miss, as their mean shows. A slab's gap and edges are those of the whole thin slab at its k-points, surface states and underside included, so they aren't the material's own. Those points omit Γ, so they can overstate even the slab's gap, and serve only to compare states. Where a molecule has no bound empty level, its LUMO is a state of its box. The dipole is the whole cell's, and is positive where its positive end is on top.", "in_order": [{"state": "the surface before the step", "is": "a minimum", "energy_eV": 0.0, "lengths_Å": {"Si49–Ge41": 2.37, "Si49–Ge48": 2.45}, "bonded_neighbours_Å": {"Ge41": "Si34 2.36, Si49 2.37, Si50 2.41, Si37 2.42", "Ge48": "Si36 2.38, Si56 2.41, Si49 2.45, Si33 2.47", "Si49": "Cl73 2.04, Cl81 2.12, Ge41 2.37, Ge48 2.45"}, "loewdin_charges_e": {"Ge41": -0.13, "Ge48": -0.11, "Si49": 0.68, "mean of all atoms": 0.04}, "gap_eV": {"r²SCAN+rVV10": 1.59, "HSE06-D3(BJ)": 2.03}, "band_edges_from_the_vacuum_eV": {"r²SCAN+rVV10": {"highest_filled": -6.12, "lowest_empty": -4.53}, "HSE06-D3(BJ)": {"highest_filled": -6.45, "lowest_empty": -4.42}}, "dipole_e_Å": -0.62}, {"state": "the path's start", "is": "a minimum", "energy_eV": 0.0, "lengths_Å": {"Si49–Ge41": 2.37, "Si49–Ge48": 2.46}}, {"state": "the saddle", "is": "a saddle", "energy_eV": 1.14, "lengths_Å": {"Si49–Ge41": 3.29, "Si49–Ge48": 4.2}, "imaginary_wavenumber_per_cm": 37, "bonded_neighbours_Å": {"Ge41": "Si37 2.42, Si34 2.43, Si50 2.48", "Ge48": "Si36 2.41, Si33 2.42, Si56 2.48", "Si49": "Cl73 2.07, Cl81 2.08, Cl82 2.57"}, "loewdin_charges_e": {"Ge41": -0.04, "Ge48": -0.11, "Si49": 0.57, "mean of all atoms": 0.04}, "gap_eV": {"r²SCAN+rVV10": 0.79, "HSE06-D3(BJ)": 1.1}, "dipole_e_Å": -0.65, "other_bonds_since_the_reactants": "Si49–Cl82 formed"}, {"state": "the path's end", "is": "a minimum", "energy_eV": 0.91, "lengths_Å": {"Si49–Ge41": 5.32, "Si49–Ge48": 4.54}, "bonded_neighbours_Å": {"Ge41": "Si37 2.40, Si34 2.41, Si50 2.51", "Ge48": "Si36 2.41, Si33 2.42, Si56 2.52", "Si49": "Cl81 2.09, Cl73 2.09"}, "loewdin_charges_e": {"Ge41": -0.04, "Ge48": -0.05, "Si49": 0.52, "mean of all atoms": 0.04}, "gap_eV": {"r²SCAN+rVV10": 0.88, "HSE06-D3(BJ)": 1.28}, "dipole_e_Å": -0.84}, {"state": "the surface after the step", "is": "a minimum", "bonded_neighbours_Å": {"Ge41": "Si37 2.40, Si34 2.41, Si50 2.51", "Ge48": "Si36 2.40, Si33 2.41, Si56 2.51"}, "loewdin_charges_e": {"Ge41": -0.04, "Ge48": -0.04, "mean of all atoms": 0.04}, "gap_eV": {"r²SCAN+rVV10": 0.89, "HSE06-D3(BJ)": 1.3}, "band_edges_from_the_vacuum_eV": {"r²SCAN+rVV10": {"highest_filled": -6.23, "lowest_empty": -5.34}, "HSE06-D3(BJ)": {"highest_filled": -6.56, "lowest_empty": -5.25}}, "dipole_e_Å": -0.62}, {"state": "the leaving gas", "is": "a molecule of SiCl₂", "bonded_neighbours_Å": {"Si49": "Cl73 2.08, Cl81 2.08"}, "loewdin_charges_e": {"Si49": 0.6, "mean of all atoms": 0.06}, "homo_lumo_gap_eV": {"r²SCAN+rVV10": 3.3, "HSE06-D3(BJ)": 4.12}}]}, "structures": {"about": "Positions in Å of the reacting groups and the atoms that hold them, with the vacuum along +z. The minima and saddles are r²SCAN+rVV10's. The slab is periodic in its plane, so two bonded atoms may be printed a cell apart.", "the path's start": "Si33 0.05 5.40 12.52; Si34 2.67 8.24 12.34; Si36 2.80 2.68 12.28; Si37 5.35 5.46 12.32; Ge41 4.09 6.97 13.74; Ge48 1.58 3.99 13.84; Si49 2.95 5.50 15.21; Si50 6.00 7.79 14.95; Si56 0.58 2.13 15.00; Cl73 1.46 5.91 16.54; Cl81 4.59 5.47 16.54; Cl82 3.65 2.69 16.48", "the saddle": "Si33 0.01 5.43 12.44; Si34 2.70 8.14 12.46; Si36 2.74 2.78 12.28; Si37 5.35 5.41 12.30; Ge41 3.93 6.58 13.87; Ge48 1.65 4.29 13.81; Si49 3.75 5.88 17.09; Si50 5.90 7.66 14.92; Si56 0.63 2.34 14.94; Cl73 1.91 5.50 17.96; Cl81 5.06 5.55 18.66; Cl82 3.85 3.43 16.32", "the path's end": "Si33 0.00 5.46 12.44; Si34 2.69 8.15 12.43; Si36 2.76 2.78 12.27; Si37 5.38 5.38 12.25; Ge41 3.85 6.49 13.75; Ge48 1.67 4.32 13.77; Si49 1.50 4.94 18.26; Si50 5.79 7.50 14.97; Si56 0.64 2.35 14.95; Cl73 -0.18 5.33 19.44; Cl81 2.56 3.63 19.48; Cl82 4.22 4.02 16.24"}, "notes_on_the_results": {"doubts": ["The layer is crowded, with a Cl of the reacting atom 2.94 Å from another atom's, and the energies include that strain or its relief.", "Another proposed path, which might be lower, came to nothing in DFT. What was to leave only moved into another bond."]}, "run_times": ["r²SCAN+rVV10 relaxation in our DFT code, with the learned potential PET-MAD choosing the steps, 9 runs (79 to 82 atoms): 26 to 79 s each on 16 vCPUs (AMD EPYC).", "r²SCAN+rVV10 single point in our DFT code, with a search for lower electronic states, 13 runs (79 to 82 atoms): 52 to 226 s each on 16 vCPUs (AMD EPYC, Intel Xeon).", "search for the lowest product with the learned potential PET-MAD and D3(BJ), 2 runs (82 atoms): 73 to 159 s each on 16 vCPUs (Intel Xeon).", "r²SCAN+rVV10 relaxation of a molecule in our DFT code, with the learned potential PET-MAD choosing the steps, 2 runs (2 to 3 atoms): 10 to 24 s each on 8 vCPUs (AMD EPYC).", "r²SCAN+rVV10 single point of a molecule in our DFT code, with a search for lower electronic states, 2 runs (2 to 3 atoms): 13 to 35 s each on 8 vCPUs (AMD EPYC).", "relaxations with the learned potential PET-MAD and D3(BJ) (82 atoms): 121 s on 8 vCPUs (AMD EPYC).", "search for the step's paths with the learned potential PET-MAD and D3(BJ) (82 atoms): 1,332 s on 16 vCPUs (AMD EPYC).", "starts for a second search with the learned potential PET-MAD and D3(BJ) (82 atoms): 357 s on 8 vCPUs (AMD EPYC).", "searches for saddles and their ends with a learned potential, and not DFT (82 atoms): 55 s on one shared H100.", "single points on a second search's paths with the learned potential PET-MAD and D3(BJ) (82 atoms): 77 s on 4 vCPUs (AMD EPYC).", "r²SCAN+rVV10 search for saddles and their ends in our DFT code, with the learned potential PET-MAD choosing the steps (82 atoms): 3,638 s on 16 vCPUs (AMD EPYC).", "first guesses at the step's saddles with the learned potential PET-MAD and D3(BJ) (82 atoms): 147 s on 16 vCPUs (Intel Xeon).", "relaxations with a learned potential, and not DFT (79 atoms): 10 s on one shared H100.", "checks of the proposed structures with the learned potential PET-MAD and D3(BJ) (82 atoms): 23 s on 8 vCPUs (AMD EPYC).", "rev-vdW-DF2 single point of a molecule in our DFT code, with a search for lower electronic states (3 atoms): 27 s on 8 vCPUs (AMD EPYC).", "RPBE single point of a molecule in our DFT code, with a search for lower electronic states (3 atoms): 10 s on 8 vCPUs (Intel Xeon).", "HSE06-D3(BJ) single point of a molecule in our DFT code, with a search for lower electronic states (3 atoms): 20 s on 8 vCPUs (AMD EPYC).", "rev-vdW-DF2 single point in our DFT code, with a search for lower electronic states (82 atoms): 55 s on 16 vCPUs (AMD EPYC).", "RPBE single point in our DFT code, with a search for lower electronic states (82 atoms): 52 s on 16 vCPUs (AMD EPYC).", "HSE06-D3(BJ) single point in our DFT code, with a search for lower electronic states (82 atoms): 13 s on one H200.", "rev-vdW-DF2 single points on 3 structures in our DFT code, with a search for lower electronic states (82 atoms): 219 s on 16 vCPUs (AMD EPYC).", "RPBE single points on 3 structures in our DFT code, with a search for lower electronic states (82 atoms): 130 s on 16 vCPUs (AMD EPYC).", "HSE06-D3(BJ) single points on 3 structures in our DFT code, with a search for lower electronic states (82 atoms): 39 s on one H200.", "r²SCAN+rVV10 force constants by finite differences in our DFT code, 4 runs (79 to 82 atoms): 738 to 987 s each on 16 vCPUs (AMD EPYC 9755).", "r²SCAN+rVV10 force constants by finite differences in our DFT code (3 atoms): 58 s on 8 vCPUs (AMD EPYC)."]}